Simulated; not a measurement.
{"formula": "CsScMo2O8", "space_group": "P-3m1", "property": "point defect", "of": {"defect": "interstitial Mo"}, "method": {"name": "r²SCAN supercell at one k-point, searched from several starting structures in PBEsol, corrected for its size, and set against HSE06's band edges", "program": "VASP 6.6.1, with our DFT code for the band edges and the permittivity, and pydefect 0.10.1 for the correction"}, "notes": ["Charges from +4 to +2 were calculated, in a supercell of 48 atoms whose images lie 10.0 Å apart. There, at one mean-value k-point, away from Γ, VASP relaxed four defect structures with PBEsol, and then, with r²SCAN, the best at each charge that the defect held. A relaxation stops, often at its first step in the second functional, once it is predicted to gain under 4 meV more in the first or 8 meV in the second, and that gain is counted. One that runs out of steps may have up to 50 meV left. The size correction (after Kumagai and Oba) uses a static permittivity of 5.5 to 8.4 by axis.", "Only its likeliest places were calculated, so a lower one may have been missed.", "The remaining notes are on the crystal's structure and ground state.", "In a wide-gap oxide of Ti, V, Nb, Ta, Mo or W, the gap in r²SCAN is typically 0 to 15% below the measured edge of absorption, by our tests."], "caution": "Some of these results are doubtful; see the notes after them.", "values": {"stable_charges": null, "transition_levels": null, "formation_energy_with_fermi_level_at_valence_band_top_eV": null, "formation_energy_with_fermi_level_in_mid_gap_eV": null}, "structure": {"cell": {"a": 5.837, "c": 8.083}, "sites": [["Cs", "1a", 0, 0, 0], ["Sc", "1b", 0, 0, 0.5], ["Mo", "2d", "1/3", "2/3", 0.2777], ["O", "2d", "1/3", "2/3", 0.0646], ["O", "6i", 0.1662, 0.8338, 0.3464]], "relaxed_in": "r²SCAN", "starting_structure": "a calculated one from the Materials Cloud three-dimensional crystals database, as copied in the data set Massive Atomic Diversity"}, "ground_state": {"method": "r²SCAN", "program": "our DFT code", "energy_above_hull_meV_per_atom": 0, "magnetic_order": "none"}, "notes_on_the_results": {"notes": ["The band edges are HSE06's, by our DFT code, 5.2 eV apart. Aligned by the mean electrostatic potential, HSE06's valence-band top lies 0.69 eV below r²SCAN's, and its conduction-band bottom 0.39 eV above r²SCAN's, whose gap is 4.13 eV with the supercell's settings. Unless it is said below, a deep level stays put while those edges move, so its depth changes by that edge's shift.", "The defect's levels aren't settled, since at a charge of +4 and +2 the whole cell rearranged. Started from the same rearrangement, the perfect supercell gains nothing that matters in PBEsol, so the rearrangement is the defect's own, and reaches too far for this cell.", "These further numbers aren't settled. States at a charge of +4 and +2 aren't counted, since the whole cell rearranged. If they are counted, then by r²SCAN's own states, at +4 and +2, (+4/+2) lies 2.34 eV above the valence-band top. The formation energy in mid-gap is then 3.16 eV, under the conditions of growth that favour the defect most."], "on_the_method": {"known_error": "This sort of defect wasn't checked systematically, but donors' levels deeper than 0.1 eV were 0.4 eV from measured ones on average, and anion vacancies' 0.6 eV; formation energies were 0.5 eV off for Schottky and Frenkel pairs, nearly all in halides, and a like calculation of neutral oxygen vacancies was 0.8 eV off."}}, "run_times": {"this_property": ["Our DFT code, r²SCAN single point (12 atoms, 48 k-points): 6 s on 4 vCPUs (AMD EPYC).", "Our DFT code, HSE06 single point (12 atoms, 36 k-points): 18 s on 16 vCPUs (AMD EPYC).", "Our DFT code, r²SCAN single point with band energies (12 atoms, 100 k-points, bands at 4 k-points): 7 s on 4 vCPUs (AMD EPYC).", "Our DFT code, r²SCAN DFPT Γ-point phonons, permittivity and Born charges with their ground state (12 atoms, 48 k-points, further k-points of its own for the field's response): 25 s on 16 vCPUs (AMD EPYC).", "pydefect, finite-size charge corrections, 6 runs: 2 s each on 4 vCPUs (AMD EPYC), summing to 12 s.", "Its runs, timed or not, include those on the perfect crystal, and any on an element, but not those behind its hull of competing phases."]}}